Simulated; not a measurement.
{"formula": "K2Hg(CN)4", "space_group": "Fd-3m", "property": "relaxed structure and ground state", "method": {"name": "r²SCAN", "program": "VASP 6.6.1", "in_general": "The crystal is relaxed with density functional theory in VASP, a plane-wave PAW code, using r²SCAN, a meta-GGA functional, with spin. DFT starts from a learned potential's guess (PET-MAD or PET-OMat) where that lies near the starting structure, and from the starting structure too where the guess goes far. A few collinear magnetic orders are tried wherever a moment survives, and the relaxation keeps the starting symmetry unless such an order lowers it. All this is at 0 K, for perfectly ordered crystals, without zero-point energy, spin–orbit coupling, a Hubbard U or long-range dispersion forces. VASP gives the energies, forces and stresses, and our own optimiser moves the atoms and the cell, with the stress corrected for the finite cutoff."}, "structure": {"origin_choice": 2, "cell": {"a": 12.824}, "sites": [["K", "16c", 0, 0, 0], ["Hg", "8b", 0.375, 0.375, 0.375], ["C", "32e", 0.2765, 0.2765, 0.2765], ["N", "32e", 0.2242, 0.2242, 0.2242]], "relaxed_in": "r²SCAN", "starting_structure": "a calculated one from the Materials Project", "before_relaxation": {"space_group": "Fd-3m", "origin_choice": 2, "cell": {"a": 13.026}, "sites": [["K", "16c", 0, 0, 0], ["Hg", "8b", 0.375, 0.375, 0.375], ["C", "32e", 0.2771, 0.2771, 0.2771], ["N", "32e", 0.2251, 0.2251, 0.2251]]}}, "values": {"volume_Å3_per_atom": 23.97, "density_g_per_cm3": 2.41, "formation_energy_eV_per_atom": -0.01, "cohesive_energy_eV_per_atom": 4.71, "band_gap_eV": 6.34, "least_direct_gap_eV": 6.42, "magnetic_order": "none"}, "notes_on_the_results": {"notes": ["Relaxed K₂Hg(CN)₄: space group Fd-3m, 22 atoms in the primitive cell, 23.97 Å³ per atom, 2.41 g/cm³", "Neighbours: K has 6 N at 2.91 Å [KN₆ octahedron, angles 76 to 104°]. Hg has 4 C at 2.19 Å [HgC₄ tetrahedron]. C has 1 N at 1.16 Å and 1 Hg at 2.19 Å (N–C–Hg 180°). N has 1 C at 1.16 Å and 3 K at 2.91 Å.", "Formation energy: −0.010 eV per atom, from bcc K (space group Im-3m), solid Hg (space group R-3m), graphite (space group P6_3/mmc) and N₂ molecules.", "Magnetism: no moments survive from a start with parallel spins.", "Band gap (r²SCAN): 6.34 eV, indirect, from X to Γ. The least direct gap is 6.42 eV, at X."]}, "run_times": {"this_calculation": ["The learned potential PET-MAD, first guess at the structure, which DFT may not use (22 atoms): 12 s on 4 vCPUs (Intel Xeon).", "VASP, r²SCAN single point, 2 runs (22 atoms): 5.0 min (2×2×2 k-mesh, spin-polarised, light settings) and 5.5 min (4×4×4 k-mesh) on 4 vCPUs (AMD EPYC).", "The learned potential PET-OMat, finite-difference Hessian to precondition DFT's relaxation (22 atoms): 9 s on 4 vCPUs (Intel Xeon).", "VASP, r²SCAN relaxation (22 atoms, 2×2×2 k-mesh, 3 steps): 8.4 min on 4 vCPUs (AMD EPYC).", "VASP, r²SCAN single point with band energies (22 atoms, 16 k-points, bands at 51 k-points): 30 min on 4 vCPUs (AMD EPYC).", "Together these used 3.3 vCPU-hours."]}}